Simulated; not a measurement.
{"material": "amorphous Sc₀.₆Si₀.₄O₁.₀₃N₀.₄₄ on SiGe₃", "family": "amorphous insulators on silicon, germanium and other cubic channels", "design": {"channel": "SiGe3", "host": "Sc", "guest": "Si", "share": 0.4, "nitrogen": 0.3}, "what": "one periodic stack of amorphous Sc₀.₆Si₀.₄O₁.₀₃N₀.₄₄ and SiGe₃(001), with two interfaces", "formula": "Sc33Ge64N29O66Si46", "method": "A stack is periodic, with two abrupt interfaces on SiGe₃(001), and has no native oxide, interlayer, hydrogen or fixed charge. The insulator has just enough extra anions to take the electrons of the faces' cut bonds. The channel is an unstrained, ordered cell of eight atoms, and not a random alloy. The insulator was melted and quenched between the faces by the learned potential PET-MAD, with every mass set to 25 u, under restraints that keep the channel whole, its back bonds free of anions, the anions apart and the film unpolarised. Then r²SCAN relaxed it for up to about eight steps at one k-point, with the channel's inner planes held, and lined up the two sides by the potentials at their atoms. The insulator's edges are medians over 6 cells of the glass alone, which PET-MAD quenched and r²SCAN relaxed. They are from PBE0 with 1/ε∞ of exact exchange, in one snapshot of PET-MAD's zero-point and 300 K vibrations. The channel's edges are HSE06's at r²SCAN's lattice, with the valence edge raised as spin–orbit coupling raises r²SCAN's. The code is our DFT code, but for the channel's lattice and spin–orbit shift and the glass's ε∞, which are VASP's.", "check_against_measurements": {"summary": "This method failed its check, against internal photoemission from one group on 12 channels and photoemission from seven groups on silicon. Between channels, a change in the insulator's conduction edge over the channel's valence edge was 0.68 eV off (root mean square), where 0.5 was allowed and predicting no change gives 0.70. A change of insulator was 0.69 eV off for electrons, against 0.64, and 0.87 for holes, against 0.92. Without silica, both were about twice as far off as predicting no change. Against internal photoemission, the conduction edges of insulators other than silica lay 0.5 eV too low on silicon, on average, and 0.5 eV too high on germanium. Barriers for holes were 0.7 eV too high on average, and Al₂O₃'s and HfO₂'s on silicon 0.9 to 2.3 eV too high. Nine of the alloy channels weren't compared, SiGe among them. The channel's gap, which the barrier for electrons subtracts, is unchecked, as are the density, the permittivity and the bonds.", "properties": {}}, "caveats": ["The potential feels no long-range field, and it sets where the ions near the interface end up, and so the interface's dipole. Melting eight pairs again in r²SCAN moved their mean barriers by up to 0.7 eV, and the standard errors leave that out.", "A stack has a gap if r²SCAN gives it over 0.3 eV at its one k-point. The others are averaged in, and the mean is unsound if they are the majority.", "By our own rule, a cell is partly crystallised if its cations' strongest Bragg peak is over half a perfect crystal's. Glassy ones have 0.15 to 0.4 of it, and some lie between.", "The hybrid's gaps of these glasses can miss those of real films by about 2 eV either way. Silica's is 9.9 eV against a measured 8.9 (Afanas'ev and Stesmans, 2000)."], "this_stack": {"electron_barrier_ev": 2.227, "hole_barrier_ev": 2.243, "r2scan_gap_at_one_k_point_ev": 0.321}, "mean_of_all_stacks": {"electron_barrier_ev": 2.571, "hole_barrier_ev": 1.9, "percent_with_a_gap": 70.0}, "partly_crystallised": false, "strongest_bragg_peak_of_the_cations": 0.24, "mean_atom_of_the_channel_faces": {"bonds_to_insulator_anions": 1.875, "bonds_to_insulator_cations": 0.125, "bonds_along_the_face": 0.125, "share_with_under_four_bonds": 0.0}, "largest_force_left_ev_angstrom": 0.057, "quench_ps": 14.1, "structure_from_learned_potential": {"lattice_angstrom": [[11.229, 0.0, 0.0], [0.0, 11.229, 0.0], [0.0, 0.0, 31.676]], "sites_fractional": [["Ge", 0.0265, 0.04, 0.4482], ["Ge", 0.2274, 0.2525, 0.4403], ["Ge", 0.9676, 0.4867, 0.4437], ["Ge", 0.2836, 0.7812, 0.4419], ["Ge", 0.506, 0.9795, 0.4389], ["Ge", 0.761, 0.2802, 0.4452], ["Ge", 0.5524, 0.5223, 0.4477], ["Ge", 0.7081, 0.7033, 0.4382], ["Ge", 0.3774, 0.1297, 0.4007], ["Ge", 0.383, 0.6166, 0.4031], ["Ge", 0.8758, 0.1305, 0.4012], ["Ge", 0.8699, 0.6232, 0.3951], ["Si", 0.114, 0.3848, 0.3971], ["Si", 0.1296, 0.8893, 0.402], ["Si", 0.6295, 0.3821, 0.396], ["Si", 0.6311, 0.8647, 0.3936], ["Si", 0.2527, 0.0035, 0.356], ["Si", 0.2495, 0.5016, 0.3569], ["Si", 0.7535, 0.001, 0.356], ["Si", 0.7505, 0.4987, 0.3522], ["Ge", 0.9986, 0.2525, 0.3544], ["Ge", 0.0052, 0.7572, 0.3573], ["Ge", 0.5023, 0.2533, 0.3556], ["Ge", 0.4969, 0.7456, 0.3539], ["Ge", 0.1264, 0.1236, 0.3102], ["Ge", 0.3736, 0.3764, 0.3102], ["Ge", 0.1264, 0.6236, 0.3102], ["Ge", 0.3736, 0.8764, 0.3102], ["Ge", 0.6264, 0.1236, 0.3102], ["Ge", 0.8736, 0.3764, 0.3102], ["Ge", 0.6264, 0.6236, 0.3102], ["Ge", 0.8736, 0.8764, 0.3102], ["Ge", 0.0014, 0.9986, 0.2649], ["Ge", 0.2486, 0.2514, 0.2649], ["Ge", 0.0014, 0.4986, 0.2649], ["Ge", 0.2486, 0.7514, 0.2649], ["Ge", 0.5014, 0.9986, 0.2649], ["Ge", 0.7486, 0.2514, 0.2649], ["Ge", 0.5014, 0.4986, 0.2649], ["Ge", 0.7486, 0.7514, 0.2649], ["Ge", 0.3736, 0.1236, 0.2206], ["Ge", 0.3736, 0.6236, 0.2206], ["Ge", 0.8736, 0.1236, 0.2206], ["Ge", 0.8736, 0.6236, 0.2206], ["Si", 0.1264, 0.3764, 0.2206], ["Si", 0.1264, 0.8764, 0.2206], ["Si", 0.6264, 0.3764, 0.2206], ["Si", 0.6264, 0.8764, 0.2206], ["Si", 0.2486, 0.9986, 0.1772], ["Si", 0.2486, 0.4986, 0.1772], ["Si", 0.7486, 0.9986, 0.1772], ["Si", 0.7486, 0.4986, 0.1772], ["Ge", 0.0014, 0.2514, 0.1772], ["Ge", 0.0014, 0.7514, 0.1772], ["Ge", 0.5014, 0.2514, 0.1772], ["Ge", 0.5014, 0.7514, 0.1772], ["Ge", 0.1264, 0.1236, 0.1329], ["Ge", 0.3736, 0.3764, 0.1329], ["Ge", 0.1264, 0.6236, 0.1329], ["Ge", 0.3736, 0.8764, 0.1329], ["Ge", 0.6264, 0.1236, 0.1329], ["Ge", 0.8736, 0.3764, 0.1329], ["Ge", 0.6264, 0.6236, 0.1329], ["Ge", 0.8736, 0.8764, 0.1329], ["Ge", 0.0043, 0.993, 0.0842], ["Ge", 0.2475, 0.2523, 0.0874], ["Ge", 0.0068, 0.4951, 0.0894], ["Ge", 0.2456, 0.7541, 0.0838], ["Ge", 0.5015, 0.9967, 0.0878], ["Ge", 0.7479, 0.2516, 0.0877], ["Ge", 0.5001, 0.5015, 0.0856], ["Ge", 0.7519, 0.7515, 0.0861], ["Ge", 0.361, 0.1142, 0.0449], ["Ge", 0.3744, 0.626, 0.0397], ["Ge", 0.8747, 0.1239, 0.0445], ["Ge", 0.8784, 0.6135, 0.0456], ["Si", 0.1297, 0.3795, 0.0435], ["Si", 0.1176, 0.8675, 0.033], ["Si", 0.625, 0.3762, 0.0427], ["Si", 0.6352, 0.8844, 0.0427], ["Si", 0.2617, 0.9831, 0.9937], ["Si", 0.2416, 0.5067, 0.9978], ["Si", 0.7389, 0.0256, 0.9986], ["Si", 0.7773, 0.4721, 0.0033], ["Ge", 0.9869, 0.2649, 0.0019], ["Ge", 0.0126, 0.6939, 0.9893], ["Ge", 0.5175, 0.2175, 0.0066], ["Ge", 0.4956, 0.776, 0.9989], ["N", 0.3579, 0.4446, 0.6961], ["Si", 0.6879, 0.5194, 0.7674], ["Sc", 0.7425, 0.2153, 0.7724], ["Si", 0.6362, 0.2449, 0.6264], ["O", 0.408, 0.089, 0.5275], ["N", 0.882, 0.7149, 0.5643], ["O", 0.239, 0.2506, 0.9038], ["O", 0.5844, 0.5663, 0.7334], ["Sc", 0.2764, 0.5704, 0.8388], ["Si", 0.0151, 0.2677, 0.7325], ["O", 0.4696, 0.2242, 0.9517], ["O", 0.1277, 0.5464, 0.6566], ["O", 0.4005, 0.8771, 0.4597], ["Sc", 0.0183, 0.5852, 0.544], ["O", 0.5984, 0.2318, 0.8183], ["Si", 0.568, 0.6637, 0.9145], ["O", 0.8439, 0.97, 0.8743], ["O", 0.0447, 0.7998, 0.6258], ["N", 0.5175, 0.2096, 0.5937], ["O", 0.4617, 0.8785, 0.7031], ["O", 0.4309, 0.4386, 0.6058], ["Sc", 0.4721, 0.5457, 0.6546], ["Sc", 0.2363, 0.0966, 0.8687], ["Si", 0.9332, 0.6934, 0.7705], ["O", 0.5878, 0.3092, 0.9006], ["Si", 0.2865, 0.7086, 0.5379], ["O", 0.4998, 0.8949, 0.6183], ["N", 0.8005, 0.6203, 0.7669], ["O", 0.3046, 0.3041, 0.5643], ["Si", 0.7212, 0.95, 0.7486], ["Si", 0.0898, 0.4789, 0.7802], ["Sc", 0.9373, 0.9774, 0.8231], ["O", 0.1466, 0.6133, 0.8817], ["O", 0.6095, 0.0165, 0.4802], ["Sc", 0.39, 0.4452, 0.5277], ["O", 0.0402, 0.5634, 0.4834], ["Si", 0.4552, 0.2931, 0.8189], ["O", 0.8241, 0.4772, 0.8908], ["Si", 0.4023, 0.8533, 0.6555], ["Si", 0.9943, 0.2673, 0.825], ["Si", 0.3953, 0.2966, 0.6045], ["O", 0.7946, 0.5431, 0.6777], ["O", 0.1261, 0.2327, 0.7018], ["Si", 0.9044, 0.8092, 0.6046], ["O", 0.6082, 0.8688, 0.8462], ["N", 0.5462, 0.4432, 0.4968], ["O", 0.7861, 0.9128, 0.7052], ["Sc", 0.2383, 0.091, 0.6817], ["O", 0.2552, 0.7442, 0.826], ["O", 0.7347, 0.0649, 0.553], ["Sc", 0.0914, 0.7703, 0.8458], ["Si", 0.8211, 0.0841, 0.5947], ["N", 0.7294, 0.3589, 0.6069], ["Sc", 0.7005, 0.8911, 0.9023], ["Si", 0.0978, 0.2722, 0.9126], ["N", 0.9186, 0.7959, 0.8111], ["Sc", 0.7523, 0.7108, 0.7065], ["O", 0.2942, 0.3265, 0.4844], ["N", 0.1417, 0.5959, 0.9715], ["O", 0.8759, 0.2348, 0.7223], ["O", 0.3834, 0.8969, 0.991], ["Sc", 0.5791, 0.1438, 0.53], ["O", 0.0695, 0.0098, 0.6757], ["N", 0.6515, 0.5231, 0.8204], ["Sc", 0.902, 0.0995, 0.9168], ["O", 0.9134, 0.2001, 0.5891], ["O", 0.5235, 0.5366, 0.9315], ["O", 0.6912, 0.2481, 0.4957], ["O", 0.4336, 0.6256, 0.8], ["N", 0.8478, 0.4016, 0.4685], ["O", 0.7597, 0.1965, 0.9094], ["O", 0.2343, 0.4933, 0.7837], ["N", 0.7755, 0.762, 0.4852], ["O", 0.2592, 0.0152, 0.9431], ["Sc", 0.1988, 0.3904, 0.6761], ["O", 0.6792, 0.8203, 0.765], ["Sc", 0.7674, 0.5662, 0.6087], ["O", 0.6579, 0.8129, 0.553], ["O", 0.3493, 0.8287, 0.5579], ["O", 0.4423, 0.9433, 0.7846], ["O", 0.8002, 0.9705, 0.9556], ["N", 0.9577, 0.7232, 0.7186], ["Sc", 0.7323, 0.7339, 0.8212], ["O", 0.102, 0.9459, 0.8476], ["O", 0.2009, 0.0622, 0.5719], ["O", 0.4852, 0.6623, 0.8693], ["Sc", 0.9755, 0.5486, 0.6878], ["N", 0.6025, 0.2926, 0.6763], ["O", 0.6074, 0.6293, 0.6241], ["O", 0.8043, 0.0343, 0.7793], ["N", 0.9048, 0.9605, 0.6035], ["N", 0.1399, 0.1395, 0.4696], ["O", 0.4502, 0.3376, 0.7687], ["Si", 0.8115, 0.5951, 0.9197], ["N", 0.1807, 0.6428, 0.5673], ["Sc", 0.1012, 0.9764, 0.614], ["O", 0.6081, 0.0421, 0.7415], ["O", 0.0359, 0.2033, 0.7801], ["Si", 0.5131, 0.5482, 0.8356], ["Sc", 0.4442, 0.2706, 0.7054], ["Si", 0.078, 0.5585, 0.9233], ["Sc", 0.5146, 0.7402, 0.5836], ["Sc", 0.3702, 0.99, 0.5822], ["O", 0.0459, 0.6153, 0.7913], ["O", 0.5717, 0.055, 0.9032], ["Sc", 0.4052, 0.5032, 0.7518], ["N", 0.5326, 0.7929, 0.941], ["O", 0.0707, 0.4162, 0.9157], ["N", 0.0399, 0.4231, 0.7339], ["N", 0.4252, 0.4283, 0.8483], ["O", 0.3148, 0.4284, 0.9649], ["Si", 0.8842, 0.3415, 0.6022], ["O", 0.938, 0.3724, 0.6501], ["Sc", 0.1988, 0.6892, 0.6276], ["O", 0.7425, 0.5595, 0.9642], ["N", 0.9084, 0.4523, 0.5672], ["N", 0.0285, 0.1966, 0.9525], ["O", 0.7277, 0.1281, 0.6312], ["N", 0.3743, 0.1747, 0.8345], ["Si", 0.6159, 0.1834, 0.9281], ["Sc", 0.7636, 0.9442, 0.5044], ["O", 0.3757, 0.9475, 0.8681], ["N", 0.0346, 0.1929, 0.869], ["N", 0.7149, 0.696, 0.8965], ["O", 0.0494, 0.4014, 0.8214], ["N", 0.2816, 0.9418, 0.6421], ["O", 0.4073, 0.6248, 0.5374], ["Sc", 0.4237, 0.8099, 0.8259], ["Sc", 0.9505, 0.8819, 0.6833], ["O", 0.2307, 0.7345, 0.4912], ["O", 0.922, 0.9917, 0.4856], ["Sc", 0.7718, 0.3607, 0.686], ["N", 0.9531, 0.6476, 0.932], ["Sc", 0.5096, 0.0554, 0.837], ["O", 0.3171, 0.2516, 0.647], ["Sc", 0.4285, 0.9518, 0.9279], ["Sc", 0.4258, 0.3827, 0.9195], ["Si", 0.7523, 0.7137, 0.5348], ["O", 0.8297, 0.7545, 0.6451], ["Sc", 0.731, 0.3509, 0.8662], ["O", 0.8467, 0.2707, 0.8214], ["Sc", 0.7428, 0.4136, 0.5256], ["Si", 0.4646, 0.9928, 0.736], ["N", 0.6421, 0.132, 0.981], ["N", 0.3788, 0.1031, 0.7198], ["Sc", 0.251, 0.171, 0.5249], ["N", 0.3789, 0.704, 0.6457], ["O", 0.699, 0.5818, 0.545], ["O", 0.725, 0.386, 0.7516], ["O", 0.8729, 0.3744, 0.9873]]}, "structure_after_r2scan": {"lattice_angstrom": [[11.229, 0.0, 0.0], [0.0, 11.229, 0.0], [0.0, 0.0, 31.676]], "sites_fractional": [["Ge", 0.0212, 0.0335, 0.4491], ["Ge", 0.2247, 0.2451, 0.4409], ["Ge", 0.9663, 0.4787, 0.4446], ["Ge", 0.2799, 0.7763, 0.4422], ["Ge", 0.5012, 0.9739, 0.4397], ["Ge", 0.7566, 0.2741, 0.4459], ["Ge", 0.5523, 0.5169, 0.449], ["Ge", 0.7078, 0.6994, 0.4393], ["Ge", 0.377, 0.1267, 0.4014], ["Ge", 0.3814, 0.611, 0.4035], ["Ge", 0.8714, 0.1254, 0.4009], ["Ge", 0.8707, 0.6198, 0.3964], ["Si", 0.1138, 0.3806, 0.3978], ["Si", 0.1266, 0.8849, 0.4018], ["Si", 0.6274, 0.3776, 0.3959], ["Si", 0.6296, 0.861, 0.3947], ["Si", 0.2508, 0.0014, 0.3567], ["Si", 0.2474, 0.4997, 0.3568], ["Si", 0.7494, 0.9974, 0.3558], ["Si", 0.75, 0.4971, 0.3531], ["Ge", 0.9962, 0.2502, 0.3551], ["Ge", 0.0031, 0.7543, 0.357], ["Ge", 0.5005, 0.2511, 0.3554], ["Ge", 0.4949, 0.7429, 0.3547], ["Ge", 0.1264, 0.1236, 0.3102], ["Ge", 0.3736, 0.3764, 0.3102], ["Ge", 0.1264, 0.6236, 0.3102], ["Ge", 0.3736, 0.8764, 0.3102], ["Ge", 0.6264, 0.1236, 0.3102], ["Ge", 0.8736, 0.3764, 0.3102], ["Ge", 0.6264, 0.6236, 0.3102], ["Ge", 0.8736, 0.8764, 0.3102], ["Ge", 0.0014, 0.9986, 0.2649], ["Ge", 0.2486, 0.2514, 0.2649], ["Ge", 0.0014, 0.4986, 0.2649], ["Ge", 0.2486, 0.7514, 0.2649], ["Ge", 0.5014, 0.9986, 0.2649], ["Ge", 0.7486, 0.2514, 0.2649], ["Ge", 0.5014, 0.4986, 0.2649], ["Ge", 0.7486, 0.7514, 0.2649], ["Ge", 0.3736, 0.1236, 0.2206], ["Ge", 0.3736, 0.6236, 0.2206], ["Ge", 0.8736, 0.1236, 0.2206], ["Ge", 0.8736, 0.6236, 0.2206], ["Si", 0.1264, 0.3764, 0.2206], ["Si", 0.1264, 0.8764, 0.2206], ["Si", 0.6264, 0.3764, 0.2206], ["Si", 0.6264, 0.8764, 0.2206], ["Si", 0.2486, 0.9986, 0.1772], ["Si", 0.2486, 0.4986, 0.1772], ["Si", 0.7486, 0.9986, 0.1772], ["Si", 0.7486, 0.4986, 0.1772], ["Ge", 0.0014, 0.2514, 0.1772], ["Ge", 0.0014, 0.7514, 0.1772], ["Ge", 0.5014, 0.2514, 0.1772], ["Ge", 0.5014, 0.7514, 0.1772], ["Ge", 0.1264, 0.1236, 0.1329], ["Ge", 0.3736, 0.3764, 0.1329], ["Ge", 0.1264, 0.6236, 0.1329], ["Ge", 0.3736, 0.8764, 0.1329], ["Ge", 0.6264, 0.1236, 0.1329], ["Ge", 0.8736, 0.3764, 0.1329], ["Ge", 0.6264, 0.6236, 0.1329], ["Ge", 0.8736, 0.8764, 0.1329], ["Ge", 0.0025, 0.9945, 0.0851], ["Ge", 0.2461, 0.2534, 0.0882], ["Ge", 0.0056, 0.497, 0.0896], ["Ge", 0.2457, 0.7543, 0.0841], ["Ge", 0.4992, 0.9982, 0.088], ["Ge", 0.7469, 0.2525, 0.0882], ["Ge", 0.4991, 0.5027, 0.0866], ["Ge", 0.7505, 0.7533, 0.0872], ["Ge", 0.3595, 0.1177, 0.0449], ["Ge", 0.3741, 0.6259, 0.0399], ["Ge", 0.8734, 0.1252, 0.0447], ["Ge", 0.8753, 0.6167, 0.0468], ["Si", 0.1292, 0.3805, 0.044], ["Si", 0.1155, 0.8696, 0.0339], ["Si", 0.6235, 0.3782, 0.0434], ["Si", 0.6341, 0.8851, 0.0431], ["Si", 0.2624, 0.9831, 0.9956], ["Si", 0.2396, 0.5083, 0.9987], ["Si", 0.7348, 0.0279, 0.9995], ["Si", 0.7758, 0.4758, 0.0049], ["Ge", 0.9851, 0.2684, 0.003], ["Ge", 0.0102, 0.6947, 0.9914], ["Ge", 0.516, 0.2206, 0.008], ["Ge", 0.4944, 0.7769, 1.0], ["N", 0.3496, 0.4397, 0.6963], ["Si", 0.6823, 0.5157, 0.77], ["Sc", 0.7363, 0.2141, 0.7741], ["Si", 0.6281, 0.2376, 0.6287], ["O", 0.4007, 0.0807, 0.5292], ["N", 0.8725, 0.7036, 0.5668], ["O", 0.2348, 0.2508, 0.9051], ["O", 0.5806, 0.5653, 0.7362], ["Sc", 0.2649, 0.5678, 0.838], ["Si", 0.0071, 0.2651, 0.7333], ["O", 0.4681, 0.2314, 0.9533], ["O", 0.1223, 0.5448, 0.658], ["O", 0.3942, 0.8738, 0.4604], ["Sc", 0.0096, 0.5767, 0.5456], ["O", 0.5895, 0.2296, 0.8182], ["Si", 0.566, 0.6638, 0.9147], ["O", 0.8388, 0.9759, 0.8752], ["O", 0.033, 0.7913, 0.6275], ["N", 0.513, 0.2068, 0.5943], ["O", 0.4501, 0.8724, 0.7038], ["O", 0.4169, 0.4303, 0.6053], ["Sc", 0.4599, 0.538, 0.653], ["Sc", 0.2315, 0.0963, 0.8699], ["Si", 0.9269, 0.6908, 0.7722], ["O", 0.5788, 0.3056, 0.8985], ["Si", 0.2774, 0.6976, 0.5376], ["O", 0.4888, 0.8889, 0.6187], ["N", 0.7948, 0.6164, 0.7705], ["O", 0.2954, 0.2907, 0.5654], ["Si", 0.71, 0.9462, 0.7504], ["Si", 0.0839, 0.4772, 0.78], ["Sc", 0.93, 0.9772, 0.8236], ["O", 0.1424, 0.6165, 0.8835], ["O", 0.6031, 0.0091, 0.4818], ["Sc", 0.3849, 0.4328, 0.5286], ["O", 0.0343, 0.5533, 0.4858], ["Si", 0.4467, 0.2922, 0.8196], ["O", 0.8201, 0.4794, 0.8928], ["Si", 0.3926, 0.8467, 0.656], ["Si", 0.9883, 0.2682, 0.8261], ["Si", 0.3869, 0.287, 0.6051], ["O", 0.7864, 0.5382, 0.6797], ["O", 0.1175, 0.228, 0.7028], ["Si", 0.8927, 0.7996, 0.6066], ["O", 0.6026, 0.8728, 0.8481], ["N", 0.5409, 0.434, 0.497], ["O", 0.7772, 0.9077, 0.7076], ["Sc", 0.2279, 0.085, 0.6819], ["O", 0.2485, 0.7431, 0.8271], ["O", 0.7274, 0.0574, 0.5544], ["Sc", 0.0853, 0.7715, 0.8469], ["Si", 0.8104, 0.0751, 0.597], ["N", 0.7254, 0.3515, 0.6117], ["Sc", 0.6976, 0.8952, 0.9028], ["Si", 0.0938, 0.2747, 0.9134], ["N", 0.9129, 0.795, 0.8124], ["Sc", 0.7443, 0.7047, 0.7094], ["O", 0.2893, 0.317, 0.4857], ["N", 0.1373, 0.5976, 0.9736], ["O", 0.868, 0.232, 0.7238], ["O", 0.3822, 0.8963, 0.9925], ["Sc", 0.5716, 0.1368, 0.531], ["O", 0.0592, 0.0035, 0.6764], ["N", 0.6432, 0.5173, 0.8228], ["Sc", 0.8959, 0.1038, 0.918], ["O", 0.9048, 0.1896, 0.5927], ["O", 0.5243, 0.5344, 0.9304], ["O", 0.6871, 0.2406, 0.4963], ["O", 0.425, 0.6231, 0.8012], ["N", 0.8458, 0.3933, 0.4683], ["O", 0.754, 0.2016, 0.912], ["O", 0.2282, 0.4925, 0.7824], ["N", 0.771, 0.7561, 0.4871], ["O", 0.2584, 0.0156, 0.9451], ["Sc", 0.1899, 0.3859, 0.6758], ["O", 0.6698, 0.8166, 0.7678], ["Sc", 0.7572, 0.5584, 0.6107], ["O", 0.6504, 0.8023, 0.5545], ["O", 0.3413, 0.8168, 0.558], ["O", 0.4317, 0.9395, 0.7855], ["O", 0.7956, 0.9744, 0.9563], ["N", 0.9477, 0.7186, 0.72], ["Sc", 0.7256, 0.7319, 0.8228], ["O", 0.0947, 0.9466, 0.849], ["O", 0.1895, 0.0504, 0.5717], ["O", 0.485, 0.6643, 0.8695], ["Sc", 0.9681, 0.5454, 0.688], ["N", 0.5933, 0.2841, 0.6787], ["O", 0.5969, 0.6175, 0.6227], ["O", 0.7921, 0.0317, 0.7812], ["N", 0.8926, 0.9509, 0.6064], ["N", 0.1328, 0.1352, 0.4696], ["O", 0.44, 0.3363, 0.7697], ["Si", 0.8086, 0.598, 0.9213], ["N", 0.1711, 0.6369, 0.568], ["Sc", 0.0893, 0.9683, 0.6144], ["O", 0.5957, 0.0355, 0.7425], ["O", 0.0273, 0.2017, 0.7814], ["Si", 0.5043, 0.5467, 0.8368], ["Sc", 0.4343, 0.2643, 0.7069], ["Si", 0.0749, 0.5612, 0.925], ["Sc", 0.5041, 0.7331, 0.5839], ["Sc", 0.3578, 0.9784, 0.5822], ["O", 0.0414, 0.6135, 0.7921], ["O", 0.5664, 0.0564, 0.9042], ["Sc", 0.4001, 0.5027, 0.7512], ["N", 0.5278, 0.7909, 0.942], ["O", 0.0686, 0.4188, 0.9173], ["N", 0.0311, 0.4199, 0.7347], ["N", 0.4141, 0.4279, 0.849], ["O", 0.3098, 0.4337, 0.9641], ["Si", 0.8788, 0.3327, 0.6045], ["O", 0.935, 0.3691, 0.6516], ["Sc", 0.1913, 0.6874, 0.6281], ["O", 0.7396, 0.5633, 0.966], ["N", 0.9017, 0.4383, 0.5675], ["N", 0.0242, 0.2001, 0.9534], ["O", 0.716, 0.1182, 0.6331], ["N", 0.3679, 0.1727, 0.8359], ["Si", 0.6094, 0.1852, 0.9289], ["Sc", 0.7584, 0.9382, 0.5054], ["O", 0.3697, 0.9469, 0.8695], ["N", 0.0297, 0.1963, 0.8703], ["N", 0.7128, 0.6985, 0.8976], ["O", 0.046, 0.4013, 0.822], ["N", 0.269, 0.9309, 0.6426], ["O", 0.3969, 0.6125, 0.5371], ["Sc", 0.4161, 0.808, 0.8272], ["Sc", 0.939, 0.8771, 0.684], ["O", 0.2241, 0.7271, 0.4908], ["O", 0.9184, 0.9844, 0.487], ["Sc", 0.7627, 0.3562, 0.6872], ["N", 0.9497, 0.6499, 0.9344], ["Sc", 0.5044, 0.0533, 0.837], ["O", 0.3099, 0.2429, 0.6481], ["Sc", 0.4255, 0.9498, 0.9284], ["Sc", 0.4199, 0.3829, 0.9192], ["Si", 0.7452, 0.7045, 0.5361], ["O", 0.8177, 0.7462, 0.6469], ["Sc", 0.7245, 0.3557, 0.867], ["O", 0.8407, 0.2728, 0.8232], ["Sc", 0.7452, 0.4052, 0.526], ["Si", 0.453, 0.9866, 0.7366], ["N", 0.6364, 0.1326, 0.9821], ["N", 0.3659, 0.097, 0.7211], ["Sc", 0.2423, 0.1611, 0.5257], ["N", 0.3718, 0.6976, 0.6458], ["O", 0.6959, 0.5705, 0.5445], ["O", 0.7172, 0.3829, 0.7534], ["O", 0.8717, 0.3787, 0.9892]]}, "definitions": "The barrier for holes is the channel's valence edge less the insulator's, and that for electrons is the insulator's conduction edge less the channel's. By our own rule, the glass's valence edge passes over one filled level for every 20 anions, which in oxides usually puts it 0.2 to 0.7 eV under the highest, and with nitrogen can put it further. Its conduction edge passes over up to as many empty levels that are spread over fewer than ten atoms.", "run_times": ["r²SCAN and HSE06 on the channel's crystal in our DFT code (8 atoms): 227 s on 16 vCPUs (AMD EPYC).", "melt, quench and vibrations of the glass with PET-MAD, 6 runs (112 atoms): 1,580 to 2,376 s each on 4 vCPUs (AMD EPYC, Intel Xeon).", "r²SCAN relaxation of the glass in our DFT code, 6 runs (112 atoms): 109 to 357 s each on 16 vCPUs (AMD EPYC, Intel Xeon).", "levels of the glass in our DFT code, once with HSE06 and twice with dielectric-dependent PBE0, 6 runs (112 atoms): 243 to 431 s each on 16 vCPUs (AMD EPYC, Intel Xeon).", "melt and quench of the insulator on the channel with PET-MAD, 10 runs (238 atoms): 592 to 5,732 s each on 16 vCPUs (AMD EPYC, Intel Xeon).", "r²SCAN relaxation of the stack in our DFT code, 10 runs (238 atoms): 177 to 465 s each on 16 vCPUs (AMD EPYC, Intel Xeon)."]}